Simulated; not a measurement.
{"formula": "SnP3O9", "space_group": "P312", "property": "phonon spectrum", "method": {"name": "harmonic phonons by finite displacements in r²SCAN", "program": "Our DFT code for the forces and phonopy 4.13 for the dynamical matrices, with our own scripts for the force constants, their interpolation and the sums", "known_error": "In our tests of r²SCAN, 11 of 136 crystals with a measured structure had an imaginary mode, and in 7 crystals whose lowest mode was at 20i to 73i cm⁻¹, VASP's lay within 9 cm⁻¹ of it. Those tests had phonopy's usual interpolation, and not this one, which hasn't been tested against measurement. It's least sure for the softest sound waves, which it can make too stiff or too soft, above all in layers, chains or molecules."}, "notes": ["The force constants are from frozen waves at 4 distinct wavevectors, on a superlattice that is at least 13 Å across.", "The LO–TO splitting is from Born charges and ε∞ found by perturbation theory in our DFT code with r²SCAN.", "The zone's boundary is listed only where a wave doubles the cell.", "A negative frequency is an imaginary one.", "The values leave out spin–orbit coupling.", "The remaining notes are on the crystal's structure and ground state.", "The gap in r²SCAN is typically 20 to 30% too narrow, by our tests."], "caution": "Some of these results are doubtful; see the notes after them.", "structure": {"cell": {"a": 6.854, "c": 10.44}, "sites": [["Sn", "1a", 0, 0, 0], ["Sn", "1b", 0, 0, 0.5], ["P", "6l", 0.1238, 0.3957, 0.2786], ["O", "6l", 0.0542, 0.3056, 0.1485], ["O", "6l", 0.102, 0.4881, 0.6963], ["O", "6l", 0.2443, 0.0014, 0.39]], "relaxed_in": "r²SCAN", "starting_structure": "a calculated one from the Materials Project"}, "values": {"has_imaginary_modes": true, "most_imaginary_frequency_cm-1": -33, "most_imaginary_at": "A", "highest_frequency_cm-1": 1356, "optical_frequencies_at_gamma_cm-1": [5, 5, 60, 74, 74, 96, 96, 104, 104, 110, 121, 121, 121, 122, 140, 140, 150, 186, 202, 202, 242, 300, 300, 305, 307, 307, 336, 346, 346, 355, 355, 364, 365, 400, 400, 413, 413, 463, 463, 468, 468, 472, 476, 517, 517, 539, 539, 549, 558, 630, 632, 665, 669, 766, 766, 771, 771, 909, 909, 994, 994, 1011, 1011, 1081, 1081, 1096, 1096, 1146, 1188, 1243, 1243, 1249, 1249, 1262, 1356], "frequencies_at_zone_boundary_cm-1": {"A": [-33, -33, 36, 36, 56, 62, 62, 69, 92, 92, 107, 107, 114, 117, 120, 120, 148, 148, 148, 164, 184, 200, 200, 255, 301, 301, 307, 307, 327, 331, 347, 347, 353, 353, 364, 369, 400, 400, 413, 413, 464, 464, 467, 467, 474, 475, 516, 516, 540, 540, 553, 556, 631, 631, 665, 670, 766, 766, 771, 771, 909, 909, 993, 993, 1012, 1012, 1081, 1081, 1097, 1097, 1164, 1187, 1238, 1238, 1254, 1254, 1354, 1355], "M": [-20, -13, 25, 31, 35, 51, 77, 82, 85, 92, 107, 114, 114, 117, 120, 138, 142, 143, 151, 153, 172, 193, 205, 218, 288, 296, 306, 308, 319, 334, 340, 343, 351, 354, 356, 370, 403, 406, 415, 418, 464, 465, 474, 479, 488, 496, 521, 533, 537, 544, 545, 559, 628, 631, 660, 663, 763, 766, 775, 787, 909, 909, 1001, 1009, 1022, 1080, 1088, 1089, 1092, 1139, 1146, 1180, 1246, 1247, 1248, 1261, 1269, 1326], "L": [-8, 17, 45, 47, 52, 61, 75, 76, 92, 97, 98, 100, 103, 124, 124, 134, 136, 143, 145, 163, 172, 192, 203, 220, 295, 296, 301, 307, 317, 335, 345, 346, 347, 347, 361, 365, 403, 406, 416, 417, 464, 465, 475, 478, 491, 494, 520, 534, 535, 547, 547, 559, 629, 630, 660, 664, 763, 767, 777, 785, 909, 909, 1000, 1011, 1035, 1066, 1085, 1090, 1092, 1127, 1144, 1160, 1241, 1250, 1260, 1271, 1298, 1310]}, "dispersion_cm-1": {"(ζ, 0, 0)": {"ζ = 0": [0, 0, 0, 5, 5, 60, 74, 74, 96, 104, 104, 109, 110, 121, 121, 122, 123, 140, 140, 150, 186, 202, 216, 242, 300, 300, 305, 307, 317, 336, 345, 346, 355, 356, 364, 365, 400, 400, 413, 418, 463, 463, 468, 472, 476, 488, 517, 524, 539, 539, 549, 558, 630, 632, 665, 669, 766, 767, 771, 789, 909, 909, 994, 999, 1011, 1080, 1081, 1081, 1096, 1142, 1146, 1188, 1243, 1245, 1249, 1256, 1262, 1356], "ζ = 1/4*": [-14, 20, 20, 27, 47, 59, 64, 80, 91, 97, 100, 107, 112, 119, 123, 129, 132, 137, 147, 159, 176, 198, 210, 230, 292, 299, 307, 312, 313, 334, 344, 350, 351, 353, 356, 368, 402, 405, 414, 418, 466, 466, 472, 473, 481, 493, 523, 525, 537, 541, 547, 559, 629, 631, 663, 664, 765, 768, 771, 788, 909, 909, 1000, 1003, 1016, 1080, 1084, 1084, 1095, 1143, 1143, 1185, 1245, 1247, 1248, 1261, 1262, 1342], "ζ = 1/2": [-20, -13, 25, 31, 35, 51, 77, 82, 85, 92, 107, 114, 114, 117, 120, 138, 142, 143, 151, 153, 172, 193, 205, 218, 288, 296, 306, 308, 319, 334, 340, 343, 351, 354, 356, 370, 403, 406, 415, 418, 464, 465, 474, 479, 488, 496, 521, 533, 537, 544, 545, 559, 628, 631, 660, 663, 763, 766, 775, 787, 909, 909, 1001, 1009, 1022, 1080, 1088, 1089, 1092, 1139, 1146, 1180, 1246, 1247, 1248, 1261, 1269, 1326]}, "(ζ, ζ, 0)": {"ζ = 0": [0, 0, 0, 5, 5, 60, 74, 74, 96, 104, 104, 109, 110, 121, 121, 122, 123, 140, 140, 150, 186, 202, 216, 242, 300, 300, 305, 307, 317, 336, 345, 346, 355, 356, 364, 365, 400, 400, 413, 418, 463, 463, 468, 472, 476, 488, 517, 524, 539, 539, 549, 558, 630, 632, 665, 669, 766, 767, 771, 789, 909, 909, 994, 999, 1011, 1080, 1081, 1081, 1096, 1142, 1146, 1188, 1243, 1245, 1249, 1256, 1262, 1356], "ζ = 1/3*": [-12, -8, 23, 35, 47, 71, 80, 83, 83, 99, 102, 106, 113, 117, 127, 137, 140, 140, 148, 152, 169, 195, 207, 214, 290, 295, 306, 307, 320, 329, 340, 347, 348, 352, 356, 371, 397, 410, 415, 417, 469, 474, 474, 483, 487, 491, 518, 532, 540, 544, 545, 558, 627, 631, 659, 666, 762, 767, 774, 787, 908, 911, 994, 1023, 1029, 1069, 1086, 1090, 1098, 1133, 1152, 1174, 1246, 1247, 1250, 1260, 1271, 1322], "ζ = 1/2": [-20, -13, 25, 31, 35, 51, 77, 82, 85, 92, 107, 114, 114, 117, 120, 138, 142, 143, 151, 153, 172, 193, 205, 218, 288, 296, 306, 308, 319, 334, 340, 343, 351, 354, 356, 370, 403, 406, 415, 418, 464, 465, 474, 479, 488, 496, 521, 533, 537, 544, 545, 559, 628, 631, 660, 663, 763, 766, 775, 787, 909, 909, 1001, 1009, 1022, 1080, 1088, 1089, 1092, 1139, 1146, 1180, 1246, 1247, 1248, 1261, 1269, 1326]}, "(0, 0, ζ)": {"ζ = 0": [0, 0, 0, 5, 5, 65, 74, 74, 96, 96, 104, 104, 121, 121, 121, 122, 140, 140, 150, 171, 186, 202, 202, 247, 300, 300, 307, 307, 322, 336, 345, 345, 355, 355, 364, 368, 400, 400, 413, 413, 463, 463, 468, 468, 473, 476, 517, 517, 539, 539, 551, 558, 631, 632, 665, 670, 766, 766, 771, 771, 909, 909, 994, 994, 1011, 1011, 1081, 1081, 1096, 1096, 1163, 1188, 1243, 1243, 1249, 1249, 1353, 1356], "ζ = 1/4*": [-28, -23, 21, 32, 35, 66, 69, 71, 91, 97, 100, 112, 116, 119, 121, 121, 140, 148, 148, 169, 183, 201, 201, 251, 300, 302, 306, 308, 324, 334, 346, 346, 354, 355, 364, 368, 400, 400, 413, 414, 463, 464, 467, 468, 473, 476, 516, 517, 539, 539, 552, 557, 631, 632, 665, 670, 766, 766, 771, 771, 909, 909, 994, 994, 1012, 1012, 1081, 1081, 1096, 1096, 1163, 1188, 1239, 1241, 1251, 1252, 1353, 1356], "ζ = 11/24*": [-33, -32, 34, 37, 55, 61, 63, 69, 92, 93, 105, 108, 114, 117, 120, 120, 148, 148, 149, 164, 184, 200, 200, 254, 301, 301, 307, 307, 326, 331, 347, 347, 353, 353, 364, 369, 400, 400, 413, 413, 464, 464, 467, 467, 474, 475, 516, 516, 540, 540, 553, 556, 631, 631, 665, 670, 766, 766, 771, 771, 909, 909, 993, 993, 1012, 1012, 1081, 1081, 1097, 1097, 1164, 1187, 1238, 1238, 1253, 1254, 1354, 1355], "ζ = 1/2": [-33, -33, 36, 36, 56, 62, 62, 69, 92, 92, 107, 107, 114, 117, 120, 120, 148, 148, 148, 164, 184, 200, 200, 255, 301, 301, 307, 307, 327, 331, 347, 347, 353, 353, 364, 369, 400, 400, 413, 413, 464, 464, 467, 467, 474, 475, 516, 516, 540, 540, 553, 556, 631, 631, 665, 670, 766, 766, 771, 771, 909, 909, 993, 993, 1012, 1012, 1081, 1081, 1097, 1097, 1164, 1187, 1238, 1238, 1254, 1254, 1354, 1355]}}, "density_of_states": {"bin_width_cm-1": 100, "percent_of_modes": [12, 15, 5, 13, 12, 8, 5, 5, 0, 4, 8, 4, 6, 2], "percent_imaginary": 1.0}, "mean_frequency_cm-1": null, "zero_point_energy_meV_per_atom": null, "vibrational_entropy_J_per_K_mol_atoms": null, "isochoric_heat_capacity_J_per_K_mol_atoms": null}, "ground_state": {"method": "r²SCAN", "program": "our DFT code", "energy_above_hull_meV_per_atom": 34, "magnetic_order": "none"}, "notes_on_the_results": {"notes": ["For the interpolation, each force constant, apart from the dipoles' part, which is summed by Ewald's method, is shared among its pair's periodic images, with weights that fall as the seventh power of their distance, and the shares are then adjusted to meet Born and Huang's conditions of rotational invariance and zero stress. That leaves the modes at the superlattice's own wavevectors as they were calculated.", "There are imaginary modes at 3 of the 4 wavevectors that were calculated. The lowest calculated mode is 33i cm⁻¹ at A. It has 73% of its kinetic energy on O and 22% on P. O moves furthest. So the crystal would distort at 0 K, unless zero-point motion prevents it. Heat can make such a structure stable, which harmonic phonons can't show.", "The optical frequencies at Γ are without the shift of the longitudinal modes, which takes none above the highest.", "The sums over the modes don't count as values, since they need every mode to be real. With every imaginary mode, which is 1.0% of all, taken as a real one of the same size, the sums over the zone give a mean frequency of 516 cm⁻¹, a zero-point energy of 96.0 meV per atom, and at 298 K an entropy of 19.3 and a heat capacity of 15.7 J/(K·mol of atoms). The lowest gap in the spectrum runs from 186 to 192 cm⁻¹.", "The dispersion's lines are in the reciprocal axes of the conventional cell, and run from Γ up to the wave that doubles the primitive cell. A point with * is interpolated, which is least sure for the lowest branches, and can make a real mode imaginary, or an imaginary one real. At ζ = 0 the longitudinal modes have their shift for that direction.", "The remaining notes are on the crystal's structure and ground state.", "Learned potentials relaxed some other structures of this formula and put them higher, and DFT didn't calculate them, so one may still be lower."]}, "run_times": {"this_property": ["Our DFT code, r²SCAN single point, 29 runs (26 atoms, 24 k-points): 19 to 33 s each on 4 vCPUs (AMD EPYC), summing to 13 min.", "Our DFT code, r²SCAN single point, 92 runs (52 atoms, 12 k-points): 11 to 24 s each on 16 vCPUs (AMD EPYC), summing to 25 min.", "Our DFT code, r²SCAN DFPT permittivity and Born charges with their ground state (26 atoms, 24 k-points, further k-points of its own for the field's response): 18 s on 16 vCPUs (AMD EPYC).", "phonopy, phonon spectrum and thermal properties from given force constants (26 atoms): 9 s on 4 vCPUs (AMD EPYC).", "phonopy, phonon spectrum and thermal properties from given force constants (26 atoms): 71 s on 1 vCPU (Intel Xeon).", "phonopy, phonon density of states from given force constants (26 atoms): 20 s on 1 vCPU (Intel Xeon).", "phonopy, phonon dispersion from given force constants (26 atoms): 1 s on 1 vCPU (Intel Xeon).", "Together these used 7.7 vCPU-hours."]}}